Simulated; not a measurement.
{"material": "amorphous SiO₂/largely crystalline HfO₂ with an oxide layer of 50% Mo and 50% Y", "family": "dipole layers between amorphous silica and largely crystalline hafnia", "design": {"dopant": "Y", "codopant": "Mo", "share": 50}, "added_cations_1e14_per_cm2": {"Mo": 3.63, "Y": 3.63}, "method": "Learned potentials made this structure. NEP89 quenched the two films, and PET-MAD relaxed them, and then, with every mass set to 25 u, melted the middle of the stack at 5000 K, held it at 3200 K for 4.5 ps, cooled it to 1400 K in 9 ps and then to 100 K, and relaxed it. r²SCAN at 500 eV (PAW, Γ point, dipole correction) then relaxed it for up to 12 steps, towards 0.12 eV/Å. Atoms tagged 0 stayed where the potentials put them, and those tagged 2 moved as one body. The undoped stacks' and crystalline oxides' values were calculated beforehand in the DFT code, with the same PAW files. A threshold shift is the vacuum step of a blank, which is the same stack with a layer of HfO₂, less this stack's.", "check_against_measurements": "This method missed its check: for six elements, differences between mean shifts were 0.32 V off, where 0.25 was allowed and predicting no change gives 0.44. That supports a large change's direction, and not its size. The other quantities are unchecked. No measured shift was compared for Mo. Measured with Y alone, in other stacks: −0.14 V for 0.1 nm of its oxide, and −0.22 V for 0.7 nm (Zheng et al., IEEE Transactions on Electron Devices, 2022).", "limits": "There is no silicon channel, gate metal or fixed charge, and the layer was put at the interface by hand. The potentials have no explicit long-range electrostatics. PET-MAD's energies favour large dipoles more than r²SCAN's do, so it probably exaggerates differences between layers. The slab's free faces can set its gap. The melt's height is fixed by an assumed volume for each oxide, which the added thickness mostly repeats.", "note": "This is one small glass. Its step scatters from glass to glass by 0.6 to 1.2 V, depending on the layer, so only the mean of many is a prediction. A state's shares are as the DFT code divides it among the atoms, and another division would give other shares.", "zero_of_the_shifts": "The blank only adds HfO₂ to HfO₂, which should shift nothing, yet its vacuum step lies 0.26 ± 0.05 V from that of the stack with no layer, for an unknown cause. So the zero of these shifts is unsure by about that much, and those from the blank were mostly more negative than the measured ones. This layer's mean shift is negative from the blank and positive from the stack with no layer, so the calculation doesn't show which way it moves a threshold.", "threshold_shift_of_all_cells_V": {"mean": -0.226, "standard_error": 0.074, "cells": 128, "mean_from_the_stack_with_no_layer": 0.039}, "r2SCAN": {"vacuum_step_hafnia_less_silica_eV": -1.815, "slab_gap_eV": 2.436, "highest_filled_state_shares": {"Si": 0.0, "O": 0.96, "Hf": 0.04, "Mo": 0.0, "Y": 0.0}, "lowest_empty_state_shares": {"Si": 0.01, "O": 0.39, "Hf": 0.03, "Mo": 0.57, "Y": 0.0}, "threshold_shift_V": 0.335, "largest_force_left_eV_per_angstrom": 0.076, "dopants": {"Mo": {"effective_coordination_number": 4.12, "oxygen_bond_angstrom": 1.804, "share_of_its_oxygens_on_Si": 0.28, "share_of_its_oxygens_on_Hf": 0.5}, "Y": {"effective_coordination_number": 5.34, "oxygen_bond_angstrom": 2.25, "share_of_its_oxygens_on_Si": 0.43, "share_of_its_oxygens_on_Hf": 0.33}}, "Si_O_Si_bridges": 40, "oxygens_on_one_Si": 16, "O_O_bonds": 0}, "structure_from_the_learned_potentials": {"cell_angstrom": [10.5, 10.5, 30.0], "elements": "Si O Si O O O O O O Si O O Si O O O Si O O O Si O O O Si O O O O O Si O Si Si Si Si Si Si O O O O O Si Si O O O Si O O Si O Si Si O O Si O Si O O O O Si O O O O O Si O O Hf O O O O O O O O Hf Hf O Hf O O Hf O O O O O O O O O Hf Hf Hf Hf Hf Hf Hf O Hf O O O O O Hf Hf Hf Hf O O O Hf O O O Hf O O O Hf O O O O O Hf Hf O O O O Hf O Hf O O Mo O O Mo O O O Y O O O O Y Y O O Mo O O Mo O O Y O O O", "tags": "00101001100001000111111100000101000011100011011011010110011001000110111021122122111211212121211222121211122111121121221122221122221212211212122111111111111111111111111111", "positions_angstrom": [[4.132, 8.754, 5.884], [2.688, 8.373, 5.182], [8.463, 10.3, 12.95], [7.721, 10.191, 6.245], [8.173, 8.787, 12.358], [3.812, 10.216, 6.492], [1.936, 1.716, 6.002], [4.297, 2.609, 10.219], [3.291, 9.004, 12.21], [5.612, 3.394, 6.596], [0.353, 2.418, 8.092], [10.269, 0.332, 6.598], [8.254, 7.881, 8.419], [9.368, 2.746, 10.286], [8.756, 3.938, 7.854], [3.432, 5.638, 8.302], [9.342, 2.672, 8.686], [2.164, 1.144, 10.757], [1.67, 6.476, 12.468], [6.832, 2.782, 10.533], [2.995, 5.993, 13.209], [5.422, 7.853, 11.023], [3.25, 2.44, 18.725], [1.338, 6.314, 9.909], [0.407, 1.832, 6.554], [3.043, 1.366, 8.272], [9.001, 9.326, 8.402], [4.945, 4.82, 6.173], [0.233, 7.231, 5.504], [0.598, 8.579, 11.116], [9.237, 6.753, 5.942], [3.313, 8.004, 9.727], [8.638, 3.799, 6.228], [2.546, 6.866, 8.927], [3.883, 5.871, 6.747], [1.753, 7.31, 6.03], [0.705, 7.005, 11.26], [1.93, 2.624, 17.801], [4.384, 10.356, 10.175], [9.83, 2.774, 5.727], [2.514, 5.866, 5.852], [5.71, 3.415, 8.2], [8.374, 3.323, 12.671], [6.001, 3.591, 15.306], [7.04, 8.724, 6.026], [6.012, 4.53, 14.035], [1.047, 2.194, 14.105], [8.46, 1.379, 8.208], [5.589, 3.494, 9.812], [8.144, 0.852, 11.767], [4.424, 7.41, 6.772], [8.27, 7.41, 11.516], [5.634, 8.903, 5.222], [5.572, 6.259, 11.394], [8.168, 2.447, 11.372], [9.16, 6.843, 7.565], [8.917, 5.226, 5.514], [3.466, 1.241, 9.854], [7.986, 7.475, 9.937], [3.354, 1.25, 6.703], [6.888, 8.104, 7.548], [9.651, 6.56, 11.74], [7.098, 3.296, 5.931], [4.581, 2.198, 6.192], [8.854, 0.055, 7.358], [10.387, 9.075, 16.745], [2.28, 3.57, 16.433], [1.863, 7.658, 7.649], [7.103, 6.356, 12.127], [4.27, 5.856, 12.257], [4.135, 8.87, 10.811], [8.114, 7.74, 5.279], [9.187, 1.516, 24.764], [6.846, 1.985, 19.548], [5.087, 6.681, 19.566], [6.378, 1.514, 24.814], [9.188, 5.019, 24.761], [8.476, 3.186, 18.913], [1.448, 3.265, 23.002], [3.943, 8.515, 24.765], [5.231, 1.422, 20.618], [7.211, 5.534, 17.98], [3.876, 10.433, 20.695], [10.482, 10.263, 24.39], [8.865, 8.117, 18.56], [3.823, 3.071, 20.539], [3.938, 1.521, 24.76], [6.078, 9.762, 16.591], [7.815, 1.516, 23.291], [9.916, 5.761, 18.558], [3.979, 6.764, 22.805], [5.602, 3.698, 19.642], [9.193, 8.517, 24.764], [2.771, 8.656, 21.192], [2.77, 4.776, 20.97], [3.935, 5.019, 24.765], [6.377, 5.014, 24.815], [3.972, 3.272, 22.805], [8.697, 4.481, 17.291], [5.232, 6.765, 24.39], [5.35, 5.166, 18.248], [2.566, 5.017, 23.289], [9.321, 3.565, 20.726], [10.394, 7.07, 17.013], [3.239, 5.487, 16.181], [6.698, 3.266, 23.001], [10.484, 6.766, 24.386], [1.486, 7.295, 18.635], [3.426, 9.0, 16.181], [8.063, 1.906, 21.113], [4.675, 6.711, 16.921], [9.224, 3.264, 22.807], [1.515, 5.314, 19.431], [9.151, 6.773, 20.554], [7.814, 5.016, 23.29], [5.564, 7.527, 21.165], [9.227, 10.264, 22.806], [1.128, 5.016, 24.812], [0.008, 4.771, 13.84], [1.391, 8.888, 19.744], [1.127, 1.514, 24.818], [6.384, 8.517, 24.816], [6.701, 10.265, 22.998], [5.227, 3.266, 24.388], [1.295, 1.304, 17.175], [1.366, 6.129, 16.148], [6.703, 6.767, 23.004], [5.235, 10.264, 24.389], [1.451, 10.266, 23.002], [3.977, 10.262, 22.807], [9.063, 6.06, 15.95], [9.227, 6.767, 22.804], [2.654, 1.507, 21.192], [2.57, 8.517, 23.291], [2.564, 1.516, 23.291], [3.167, 5.149, 18.251], [3.063, 9.846, 18.943], [1.454, 6.767, 22.996], [5.371, 9.186, 20.186], [10.478, 3.264, 24.391], [8.017, 4.998, 21.131], [7.819, 8.516, 23.292], [1.134, 8.514, 24.813], [0.008, 8.091, 20.869], [0.936, 3.748, 14.877], [0.075, 5.159, 20.917], [10.447, 10.37, 19.214], [3.508, 9.015, 14.427], [10.201, 3.434, 16.133], [0.908, 3.481, 18.819], [5.012, 9.704, 14.126], [8.159, 5.004, 13.845], [3.426, 7.058, 14.399], [2.718, 4.701, 14.193], [9.996, 10.411, 13.431], [7.579, 3.642, 15.794], [0.346, 0.408, 15.516], [4.657, 8.56, 18.0], [7.591, 0.128, 14.323], [8.684, 0.444, 16.665], [6.818, 0.705, 15.974], [5.737, 1.941, 15.089], [7.704, 0.038, 19.085], [9.082, 9.861, 18.228], [2.063, 10.116, 14.243], [7.533, 7.915, 21.085], [1.333, 10.287, 12.087], [6.574, 1.668, 17.491], [5.63, 5.086, 10.276], [4.978, 4.119, 16.458]]}, "structure_after_r2SCAN": {"cell_angstrom": [10.5, 10.5, 30.0], "elements": "Si O Si O O O O O O Si O O Si O O O Si O O O Si O O O Si O O O O O Si O Si Si Si Si Si Si O O O O O Si Si O O O Si O O Si O Si Si O O Si O Si O O O O Si O O O O O Si O O Hf O O O O O O O O Hf Hf O Hf O O Hf O O O O O O O O O Hf Hf Hf Hf Hf Hf Hf O Hf O O O O O Hf Hf Hf Hf O O O Hf O O O Hf O O O Hf O O O O O Hf Hf O O O O Hf O Hf O O Mo O O Mo O O O Y O O O O Y Y O O Mo O O Mo O O Y O O O", "tags": "00101001100001000111111100000101000011100011011011010110011001000110111021122122111211212121211222121211122111121121221122221122221212211212122111111111111111111111111111", "positions_angstrom": [[4.132, 8.754, 5.884], [2.688, 8.373, 5.182], [8.547, 10.279, 12.863], [7.721, 10.191, 6.245], [8.268, 8.754, 12.325], [3.812, 10.216, 6.492], [1.936, 1.716, 6.002], [4.328, 2.626, 10.221], [3.388, 8.989, 12.165], [5.612, 3.394, 6.596], [0.353, 2.418, 8.092], [10.269, 0.332, 6.598], [8.254, 7.881, 8.419], [9.388, 2.754, 10.28], [8.756, 3.938, 7.854], [3.432, 5.638, 8.302], [9.342, 2.672, 8.686], [2.215, 1.148, 10.753], [1.737, 6.533, 12.48], [6.851, 2.791, 10.562], [3.112, 6.02, 13.102], [5.503, 7.874, 10.93], [3.542, 2.431, 18.543], [1.362, 6.301, 9.924], [0.407, 1.832, 6.554], [3.043, 1.366, 8.272], [9.001, 9.326, 8.402], [4.945, 4.82, 6.173], [0.233, 7.231, 5.504], [0.581, 8.56, 11.117], [9.237, 6.753, 5.942], [3.328, 8.008, 9.71], [8.638, 3.799, 6.228], [2.546, 6.866, 8.927], [3.883, 5.871, 6.747], [1.753, 7.31, 6.03], [0.743, 6.993, 11.27], [2.21, 2.594, 17.633], [4.43, 10.368, 10.12], [9.83, 2.774, 5.727], [2.514, 5.866, 5.852], [5.71, 3.415, 8.2], [8.478, 3.217, 12.683], [6.254, 3.572, 15.154], [7.04, 8.724, 6.026], [6.218, 4.559, 13.921], [1.364, 2.108, 13.901], [8.46, 1.379, 8.208], [5.627, 3.498, 9.803], [8.157, 0.799, 11.677], [4.424, 7.41, 6.772], [8.335, 7.385, 11.492], [5.634, 8.903, 5.222], [5.657, 6.278, 11.292], [8.2, 2.408, 11.354], [9.16, 6.843, 7.565], [8.917, 5.226, 5.514], [3.504, 1.258, 9.838], [8.049, 7.425, 9.925], [3.354, 1.25, 6.703], [6.888, 8.104, 7.548], [9.696, 6.503, 11.767], [7.098, 3.296, 5.931], [4.581, 2.198, 6.192], [8.854, 0.055, 7.358], [10.592, 9.089, 16.579], [2.514, 3.541, 16.259], [1.863, 7.658, 7.649], [7.151, 6.362, 12.086], [4.316, 5.849, 12.076], [4.201, 8.876, 10.747], [8.114, 7.74, 5.279], [9.539, 1.443, 24.574], [7.167, 1.956, 19.39], [5.385, 6.608, 19.404], [6.73, 1.441, 24.625], [9.54, 4.946, 24.572], [8.804, 3.146, 18.741], [1.8, 3.192, 22.813], [4.295, 8.442, 24.576], [5.552, 1.369, 20.427], [7.535, 5.47, 17.848], [4.21, 10.375, 20.517], [10.834, 10.19, 24.201], [9.088, 8.045, 18.374], [4.141, 3.02, 20.352], [4.29, 1.448, 24.57], [6.224, 9.746, 16.519], [8.167, 1.443, 23.102], [10.246, 5.744, 18.372], [4.331, 6.691, 22.616], [5.911, 3.668, 19.49], [9.546, 8.444, 24.575], [3.078, 8.606, 21.003], [3.092, 4.724, 20.786], [4.287, 4.946, 24.576], [6.729, 4.941, 24.626], [4.325, 3.199, 22.616], [9.011, 4.436, 17.12], [5.584, 6.692, 24.201], [5.662, 5.112, 18.068], [2.919, 4.944, 23.1], [9.696, 3.476, 20.539], [10.673, 7.073, 16.838], [3.513, 5.455, 16.016], [7.05, 3.193, 22.812], [10.837, 6.692, 24.197], [1.816, 7.305, 18.451], [3.578, 8.899, 16.089], [8.414, 1.837, 20.93], [4.989, 6.646, 16.73], [9.576, 3.191, 22.618], [1.833, 5.302, 19.249], [9.468, 6.685, 20.36], [8.167, 4.943, 23.101], [5.9, 7.464, 20.983], [9.579, 10.191, 22.617], [1.48, 4.943, 24.623], [0.223, 4.643, 13.656], [1.68, 8.88, 19.573], [1.48, 1.441, 24.629], [6.736, 8.444, 24.627], [7.053, 10.192, 22.809], [5.579, 3.193, 24.199], [1.574, 1.258, 17.044], [1.647, 6.13, 16.009], [7.055, 6.694, 22.815], [5.587, 10.191, 24.2], [1.803, 10.193, 22.813], [4.33, 10.189, 22.618], [9.368, 6.014, 15.78], [9.58, 6.694, 22.615], [2.983, 1.442, 21.01], [2.922, 8.444, 23.101], [2.916, 1.443, 23.102], [3.465, 5.122, 18.073], [3.351, 9.841, 18.785], [1.806, 6.694, 22.807], [5.679, 9.106, 19.991], [10.83, 3.191, 24.202], [8.366, 4.91, 20.946], [8.172, 8.443, 23.102], [1.486, 8.441, 24.624], [0.324, 8.003, 20.661], [1.196, 3.651, 14.676], [0.404, 5.097, 20.733], [10.678, 10.312, 19.065], [3.614, 9.023, 14.344], [10.447, 3.253, 15.918], [1.188, 3.465, 18.639], [5.034, 9.885, 14.079], [8.387, 5.011, 13.706], [3.657, 7.048, 14.266], [2.903, 4.683, 14.04], [10.068, 10.474, 13.342], [7.827, 3.655, 15.65], [0.447, 0.503, 15.419], [4.875, 8.478, 17.85], [7.669, 0.023, 14.229], [8.856, 0.41, 16.513], [6.988, 0.67, 15.873], [5.987, 1.94, 14.939], [7.959, 0.001, 18.932], [9.32, 9.789, 18.076], [2.081, 9.986, 14.204], [7.86, 7.846, 20.893], [1.405, 10.264, 12.047], [6.798, 1.686, 17.359], [5.738, 5.104, 10.184], [5.226, 4.056, 16.32]]}, "run_times": ["melt and quench of 2 cells with the learned potential PET-MAD, 64 runs (170 atoms): 2,051 to 5,493 s each on 4 vCPUs (AMD EPYC, Intel Xeon).", "r²SCAN relaxation, 128 runs (170 atoms): 131 to 1,350 s each on 16 vCPUs (AMD EPYC, Intel Xeon).", "HSE06 single point, 4 runs (170 atoms): 487 to 845 s each on 16 vCPUs (AMD EPYC, Intel Xeon)."]}